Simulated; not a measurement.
{"formula": "MgHgSe2", "space_group": "Pmn2_1", "property": "infrared spectrum", "method": {"name": "r²SCAN+rVV10, from the harmonic vibrations at Γ and the Born charges, with the response to a field in r²SCAN", "program": "dft", "known_error": "In our tests of r²SCAN on 200 measured infrared and Raman lines of 41 crystals, half of the frequencies were within 1.6% and nine in ten within 7%, soft ones worst, but no intensity was compared with a measurement."}, "notes": ["By symmetry, the optical modes are 4A2, seen in Raman spectra alone; and 7A1 + 3B1 + 7B2, seen in both Raman and infrared spectra.", "Only a few kinds of bond are examined in naming a mode's motion, so it may also stretch others.", "The lines are at their harmonic, transverse frequencies. Stability away from Γ wasn't calculated. Intensities are areas, averaged over directions and for a mole of the formula as it's written. A relative one has the largest as 100, and is null where symmetry forbids the line. Brackets give the direction of the field that is absorbed. Only the main shares of the kinetic energy are given.", "The values leave out spin–orbit coupling.", "The remaining notes are on the crystal's structure and ground state.", "Without spin–orbit coupling, a narrow gap in r²SCAN+rVV10 of a compound of Sb, Te, Hg or Tl can be too wide as well as too narrow."], "caution": "Some of these results are doubtful; see the notes after them.", "values": {"infrared_active_lines": 17, "strongest_line_cm-1": 273, "its_intensity_km_per_mol": 236, "total_intensity_km_per_mol": 948, "highest_polar_longitudinal_frequency_cm-1": 309, "lines": [{"frequency_cm-1": 17, "symmetry": "A2", "relative_intensity": null, "raman_active": true, "kinetic_energy": "Hg 84%, Se 16%"}, {"frequency_cm-1": 27, "symmetry": "A1 (∥ c)", "relative_intensity": 0, "raman_active": true, "kinetic_energy": "Hg 67%, Se 29%"}, {"frequency_cm-1": 31, "symmetry": "B1 (∥ a)", "relative_intensity": 2, "raman_active": true, "kinetic_energy": "Se 57%, Hg 26%, Mg 17%"}, {"frequency_cm-1": 47, "symmetry": "B2 (∥ b)", "relative_intensity": 1, "raman_active": true, "kinetic_energy": "Hg 74%, Se 20%"}, {"frequency_cm-1": 50, "symmetry": "A1 (∥ c)", "relative_intensity": 5, "raman_active": true, "kinetic_energy": "Se 54%, Hg 29%, Mg 17%"}, {"frequency_cm-1": 62, "symmetry": "A2", "relative_intensity": null, "raman_active": true, "kinetic_energy": "Se 75%, Mg 24%"}, {"frequency_cm-1": 110, "symmetry": "B2 (∥ b)", "relative_intensity": 16, "raman_active": true, "kinetic_energy": "Hg 56%, Se 38%", "motion": "stretches Hg–Se"}, {"frequency_cm-1": 121, "symmetry": "A1 (∥ c)", "relative_intensity": 3, "raman_active": true, "kinetic_energy": "Se 66%, Hg 25%"}, {"frequency_cm-1": 142, "symmetry": "B1 (∥ a)", "relative_intensity": 49, "raman_active": true, "kinetic_energy": "Se 78%, Hg 21%", "motion": "stretches Hg–Se"}, {"frequency_cm-1": 143, "symmetry": "A1 (∥ c)", "relative_intensity": 32, "raman_active": true, "kinetic_energy": "Se 80%, Hg 18%", "motion": "stretches Hg–Se"}, {"frequency_cm-1": 154, "symmetry": "B2 (∥ b)", "relative_intensity": 19, "raman_active": true, "kinetic_energy": "Se 83%", "motion": "stretches Hg–Se"}, {"frequency_cm-1": 158, "symmetry": "A2", "relative_intensity": null, "raman_active": true, "kinetic_energy": "Se 84%, Hg 16%", "motion": "stretches Hg–Se"}, {"frequency_cm-1": 159, "symmetry": "A1 (∥ c)", "relative_intensity": 10, "raman_active": true, "kinetic_energy": "Se 90%", "motion": "stretches Hg–Se"}, {"frequency_cm-1": 168, "symmetry": "B2 (∥ b)", "relative_intensity": 0, "raman_active": true, "kinetic_energy": "Se 99%", "motion": "stretches Hg–Se"}, {"frequency_cm-1": 180, "symmetry": "B2 (∥ b)", "relative_intensity": 2, "raman_active": true, "kinetic_energy": "Se 94%", "motion": "stretches Hg–Se"}, {"frequency_cm-1": 273, "symmetry": "B2 (∥ b)", "relative_intensity": 100, "raman_active": true, "kinetic_energy": "Mg 85%", "motion": "stretches Mg–Se"}, {"frequency_cm-1": 274, "symmetry": "A1 (∥ c)", "relative_intensity": 31, "raman_active": true, "kinetic_energy": "Mg 79%, Se 21%", "motion": "stretches Mg–Se"}, {"frequency_cm-1": 274, "symmetry": "A2", "relative_intensity": null, "raman_active": true, "kinetic_energy": "Mg 76%, Se 24%", "motion": "stretches Mg–Se"}, {"frequency_cm-1": 280, "symmetry": "B1 (∥ a)", "relative_intensity": 75, "raman_active": true, "kinetic_energy": "Mg 76%, Se 24%", "motion": "stretches Mg–Se"}, {"frequency_cm-1": 285, "symmetry": "A1 (∥ c)", "relative_intensity": 56, "raman_active": true, "kinetic_energy": "Mg 81%, Se 19%", "motion": "stretches Mg–Se"}, {"frequency_cm-1": 290, "symmetry": "B2 (∥ b)", "relative_intensity": 0, "raman_active": true, "kinetic_energy": "Mg 90%", "motion": "stretches Mg–Se"}]}, "structure": {"cell": {"a": 4.292, "b": 7.333, "c": 6.979}, "sites": [["Mg", "2a", 0, 0.0803, 0], ["Hg", "2a", 0, 0.4085, 0.4966], ["Se", "2a", 0, 0.0663, 0.3677], ["Se", "2a", 0, 0.4105, 0.8789]], "relaxed_in": "r²SCAN+rVV10", "starting_structure": "a calculated one from the Alexandria database"}, "ground_state": {"method": "r²SCAN+rVV10", "program": "dft", "energy_above_hull_meV_per_atom": 35, "magnetic_order": "none"}, "notes_on_the_results": {"notes": ["The Born charges, as means over directions and each element's atoms, are 1.92 for Mg, 2.65 for Hg and −2.28 for Se.", "The lowest vibration at Γ, at 17 cm⁻¹, is too near zero to tell whether the crystal would distort."]}, "run_times": {"this_property": ["r²SCAN+rVV10 finite-difference Γ-point phonons with their ground state (8 atoms, 108 k-points): 78 s on 16 vCPUs (AMD EPYC).", "r²SCAN DFPT permittivity and Born charges with their ground state (8 atoms, 108 k-points, 256-point k-mesh for the density and further k-points of its own for the field's response): 64 s on 16 vCPUs (AMD EPYC).", "Together these used 38 vCPU-minutes."]}}